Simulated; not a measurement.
{"formula": "NiNpF6", "space_group": "Fm-3m", "property": "magnetic ground state among collinear orders", "method": {"name": "r²SCAN+U (U = 2.4 eV on Ni and 1 eV on Np)", "program": "dft", "known_error": "On oxides and halides with a U in our tests, it told rightly whether a magnet has a net moment or is an antiferromagnet in 158 of 184, missed measured ordered moments by 0.3 μB on average, and gave an order to 10 of 11 that really have none."}, "notes": ["The moments are spins alone, and a site's is that within a sphere whose radius is about 0.4 of its atom's shortest bond.", "The values with spin–orbit coupling rest on a further run, with no atom moved and the spins started along c. All the others leave it out. A small change in an actinide's spin doesn't show that the coupling matters little.", "The moments on neptunium are the spins alone, without the orbital moment, which opposes the spin and is usually as large or larger. The real moments on neptunium, and their order, may be quite different, or they may vanish.", "In our tests on five chlorides and bromides, the gap in r²SCAN with a U was up to 1.5 eV too narrow. We have tested no fluoride, whose gap may be several eV too narrow.", "With spin–orbit coupling a gap in r²SCAN+U is usually too narrow, so it needn't be nearer the real one than the gap without."], "caution": "Some of these results are doubtful; see the notes after them.", "structure": {"cell": {"a": 8.331}, "sites": [["Ni", "4a", 0, 0, 0], ["Np", "4b", 0.5, 0.5, 0.5], ["F", "24e", 0.2394, 0, 0]], "relaxed_in": "r²SCAN+U (U = 2.4 eV on Ni and 1 eV on Np)", "starting_structure": "a calculated one from the Alexandria database"}, "values": {"magnetic_order": "ferromagnetic", "kind_of_order_is_decided_in_this_method": true, "net_moment_μB_per_formula_unit": 5.0, "magnetisation_T": 0.4, "site_moments_μB": {"Ni": 1.75, "Np": 2.61}, "with_spin_orbit": {"sizes_of_spin_moments_μB": {"Ni": 1.75, "Np": 2.48}, "net_spin_moment_μB_per_formula_unit": 4.87}, "without_it_on_the_same_k_points": {"sizes_of_spin_moments_μB": {"Ni": 1.75, "Np": 2.61}, "net_spin_moment_μB_per_formula_unit": 5.0}, "list_of_orders": [{"order": "parallel spins", "energy_meV_per_magnetic_atom": 0}, {"order": "spins opposed in 1/6 of the Ni–Np pairs at 4.17 Å", "energy_meV_per_magnetic_atom": 4.5}, {"order": "spins opposed in 1/3 of the Ni–Np pairs at 4.17 Å", "energy_meV_per_magnetic_atom": 8.7}, {"order": "spins opposed in half of the Ni–Np pairs at 4.17 Å", "energy_meV_per_magnetic_atom": 12.9}, {"order": "Ni opposed to Np (spins opposed in all of the Ni–Np pairs at 4.17 Å)", "energy_meV_per_magnetic_atom": 26}]}, "ground_state": {"method": "r²SCAN+U", "program": "dft", "energy_above_hull_meV_per_atom": 53}, "notes_on_the_results": {"notes": ["By their coarse meshes of k-points, the list's energies can be several meV off.", "The pairs that F bridges at over 140° are Ni–F–Np at 4.17 Å (180°).", "This is the lowest state found from seven collinear starts. The list's distances and energies, per Ni or Np atom, are from rougher runs with fewer k-points, on the structure relaxed from parallel spins. With the full k-points, and relaxed only where that promised a gain, the best other state of short period (spins opposed in 1/3 of the pairs at 4.17 Å) lies 8.5 meV per Ni or Np atom higher. An order that turns over less often, as with two layers up and two down, or unevenly, as with one spin in four, lies closer to parallel spins, at +4.3 meV per Ni or Np atom with the full k-points, but isn't counted as the best other state. The list leaves out further states, from +17.3 up.", "The electrons with a U may settle in several states, and this is the lowest that a search found in this cell. A run that starts from free atoms' orbitals, with high parallel spins, ends instead in a metal. That lies 162 meV per atom above the lowest state that a search of the orbitals finds, with both on a starting guess that a learned potential had relaxed and DFT hadn't."]}}